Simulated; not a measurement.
{"molecule": "Fe(CO)4(SMe2)", "what": "The cross section and rate for the ionisation of tetracarbonyl(dimethyl sulfide)iron by electrons, with its polarisability, in the gas", "formula": "C6H6FeO4S", "ligands": {"CO": "carbonyl", "SMe2": "dimethyl sulfide"}, "about": "Each species is calculated as one molecule in vacuum, in its lowest form found. Molecules are chosen to fill series, and some have never been made.", "series": ["The ions of M(CO)4(SMe2), in the gas", "The ions of Fe(CO)4L (L neutral), in the gas"], "method": {"structure": "The lowest form found of the neutral, a singlet, from starts that the learned potential OrbMol-v2 proposed. It was relaxed in ωB97X-D3(BJ), in PySCF.", "cross_section": "The binary-encounter-Bethe (BEB) model of Kim and Rudd (Phys. Rev. A 50, 3954), a formula with no fitted constant, on the binding and kinetic energies of Hartree–Fock orbitals from PySCF 2.15.1. Those are in def2-TZVP. The level with the largest share (93%) of the orbital that ωB97X-D3(BJ)'s ion lacks is moved to ωB97M-V's vertical ionisation energy, as is any that lies above that, and the others keep Hartree–Fock's energies, which are often too deep. The rates depend strongly on those levels, so they're rougher than the peak. It's the total over all the ions that a collision gives, but leaves out excitation followed by autoionisation. Orbitals of like energies are listed together. Atoms beyond Ne have that basis uncontracted, and SBKJC core potentials, after Huo and Kim (Chem. Phys. Lett. 319, 576). Ionisation from those cores is left out.", "on_G₀W₀'s_levels": "The same sum, on ωB97X-D3(BJ)'s orbitals in that basis, with their binding energies from PySCF's G₀W₀ (density-fitted, by analytic continuation), and with no level moved. Each estimates a band of the photoelectron spectrum, without spin–orbit coupling, though beyond about 20 eV a real band often breaks up into satellites. Levels that DFT puts deeper than 40 eV only keep DFT's energies, and are marked so. A level's make-up is Löwdin's, in the free atoms' orbitals.", "dipole_and_polarisability": "ωB97M-V without its VV10 term, in PySCF, with all electrons in x2c-TZVPPall and diffuse functions. The polarisability is the electronic part alone, from the dipole in small static fields."}, "checks_against_measurements": ["On 1 measured peak cross section of a transition metal's compound, BEB on Hartree–Fock's levels is off by 0.30 Å² (2.0%), but that is too few to judge. BEB on G₀W₀'s levels is off by 9.7%.", "The rates, and the cross sections away from the peak, aren't checked.", "On 23 measured first photoelectron bands of transition metals' compounds (mostly closed shells), G₀W₀ is off by a mean of 0.25 eV (2.6%) and at most 0.7 eV, which passes the limit of 5% that was set beforehand. Their deeper levels aren't checked.", "On 16 measured polarisabilities (of hydrides, halides, three metallocenes and OsO4), ωB97M-V is off by a mean of 0.31 Å³ (3.6%), which passes the limit of 6% that was set beforehand, as do its trends. It had no case like this one, so this counts as unchecked."], "doubts": ["Some of these results are doubtful; see the notes after them."], "vertical_ionisation_energy_eV": {"ωB97M-V": 7.33, "PBE0-D3(BJ)": 7.48, "r²SCAN-D4": 7.7, "B2GP-PLYP-D3(BJ)": 8.77}, "Hartree–Fock_orbitals_[binding_eV,kinetic_eV,electrons]": [[8.4, 100.6, 2, "moved to the ionisation energy"], [8.8, 105.9, 2], [10.9, 37.4, 2], [12.6, 115.4, 2], [12.6, 154.4, 2], [13.7, 66.3, 2], [14.6, 33.6, 2], [15.9, 59.2, 2], [16.1, 31.7, 2], [16.3, 39.0, 2], [16.4, 49.8, 2], [16.5, 56.5, 4], [16.8, 42.5, 2], [17.1, 53.7, 6], [17.5, 45.1, 4], [17.7, 43.9, 2], [17.7, 55.2, 2], [17.9, 35.3, 2], [19.1, 51.4, 2], [21.5, 69.9, 6], [22.4, 53.6, 2], [23.4, 29.6, 2], [26.8, 34.0, 2], [30.3, 21.7, 2], [40.6, 77.2, 8], [73.8, 103.9, 6], [114.3, 56.5, 2], [308.5, 436.1, 12], [561.6, 794.4, 8]], "BEB_cross_section_Å²": {"8 eV": 0.0748, "10 eV": 0.401, "12 eV": 0.877, "15 eV": 1.85, "20 eV": 4.96, "30 eV": 11.7, "50 eV": 18.5, "70 eV": 20.8, "100 eV": 21.4, "200 eV": 18.4, "500 eV": 11.6, "1000 eV": 7.23}, "its_peak": {"eV": 94, "Å²": 21.4}, "BEB_rate_coefficient_for_Maxwellian_electrons_m³_per_s": {"kT = 2 eV": {"value": 5.2e-16, "with_the_methods'_highest_and_lowest_ionisation_energies": [3.3e-16, 5.2e-16]}, "kT = 3 eV": {"value": 3.3e-15, "with_the_methods'_highest_and_lowest_ionisation_energies": [2.6e-15, 3.3e-15]}, "kT = 5 eV": {"value": 2e-14, "with_the_methods'_highest_and_lowest_ionisation_energies": [1.8e-14, 2e-14]}, "kT = 10 eV": {"value": 1.2e-13, "with_the_methods'_highest_and_lowest_ionisation_energies": [1.1e-13, 1.2e-13]}}, "on_G₀W₀'s_levels": {"G₀W₀_levels_[binding_eV,kinetic_eV,electrons,make-up]": [[7.5, 113.0, 4, "52% Fe 3d"], [8.7, 146.6, 2, "77% Fe 3d"], [8.8, 120.0, 2, "59% Fe 3d, 20% S 3p"], [10.3, 57.6, 2, "54% S 3p, 23% Fe 3d"], [12.6, 36.5, 2, "42% S 3p, 22% C 2p"], [13.8, 31.5, 2, "54% C 2p, 22% H 1s"], [14.1, 67.6, 4, "30% O 2p, 24% C 2s"], [14.2, 59.8, 2, "29% C 2p, 26% O 2p"], [15.0, 36.0, 2, "53% C 2p, 28% H 1s"], [15.2, 51.7, 12, "54% O 2p, 33% C 2p"], [15.7, 41.0, 2, "42% C 2p, 31% O 2p"], [15.8, 49.5, 4, "48% O 2p, 38% C 2p"], [16.1, 41.4, 2, "43% C 2p, 30% O 2p"], [16.3, 35.8, 2, "46% C 2p, 22% O 2p"], [16.6, 44.9, 2, "35% O 2p, 30% C 2p"], [18.4, 70.5, 6, "52% O 2p, 21% C 2s"], [19.1, 52.1, 2, "30% C 2s, 23% O 2p"], [20.7, 28.1, 2, "25% S 3s, 23% H 1s"], [23.7, 34.9, 2, "52% C 2s, 34% H 1s"], [26.1, 21.3, 2, "39% S 3s, 30% C 2s"], [34.2, 78.3, 8, "58% O 2s"], [63.4, 103.5, 6, "98% Fe 3p", "DFT's"], [98.7, 56.2, 2, "95% Fe 3s", "DFT's"], [282.1, 435.4, 12, "99% C 1s", "DFT's"], [524.8, 793.7, 8, "100% O 1s", "DFT's"]], "BEB_cross_section_Å²": {"8 eV": 0.102, "10 eV": 0.675, "12 eV": 1.46, "15 eV": 2.86, "20 eV": 7.66, "30 eV": 15.7, "50 eV": 23.1, "70 eV": 25.4, "100 eV": 25.8, "200 eV": 21.8, "500 eV": 13.6, "1000 eV": 8.45}, "its_peak": {"eV": 88, "Å²": 25.9}, "BEB_rate_coefficient_for_Maxwellian_electrons_m³_per_s": {"kT = 2 eV": 8.4e-16, "kT = 3 eV": 5.2e-15, "kT = 5 eV": 3e-14, "kT = 10 eV": 1.6e-13}, "agreement": "Its first level, at 7.47 eV, is 2% above ωB97M-V's vertical ionisation energy. Its peak is 21% above that on Hartree–Fock's levels, and its rate at kT = 3 eV is 58% above theirs."}, "in_ωB97M-V": {"dipole_moment_D": 4.51, "mean_polarisability_Å³": 20.2}, "atoms_in_ωB97X-D3(BJ)_Å": "Fe 0.000 0.000 0.000; C -1.130 1.371 0.248; O -1.859 2.237 0.450; C 0.217 0.450 -1.715; O 0.351 0.742 -2.812; C -0.611 -1.630 -0.463; O -1.010 -2.666 -0.750; C 1.763 0.190 0.315; O 2.883 0.318 0.526; C -2.009 -0.777 2.518; S -0.257 -0.600 2.183; C 0.105 0.827 3.207; H -2.158 -1.012 3.581; H -2.373 -1.611 1.904; H -2.553 0.138 2.246; H -0.510 1.687 2.909; H 1.166 1.071 3.059; H -0.068 0.575 4.262", "notes_on_the_results": {"doubts": ["The double hybrid lies 1.06 eV outside the other functionals' range for the vertical ionisation energy. Either side may be wrong, as where one determinant describes a species badly."]}, "run_times": ["ωB97X-D3(BJ) relaxations of a neutral species, with its vibrations, and its single points in four functionals and with spin–orbit coupling, and its ions at that structure, its Hartree–Fock orbitals and its dipole in small fields, in PySCF (18 atoms): 1,052 s on 16 vCPUs (Intel Xeon).", "ωB97X-D3(BJ) single points of a neutral and its cation, with the neutral's Hartree–Fock orbitals and G0W0 levels, in PySCF (18 atoms): 312 s on 16 vCPUs (Intel Xeon)."]}